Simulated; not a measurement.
{"formula": "TlMnBr6", "space_group": "C2/m", "property": "magnetic ground state among collinear orders", "method": {"name": "r²SCAN+U+rVV10 (U = 1.7 eV on Mn)", "program": "dft", "known_error": "On oxides and halides with a U in our tests, it told rightly whether a magnet has a net moment or is an antiferromagnet in 158 of 184, missed measured ordered moments by 0.3 μB on average, and gave an order to 10 of 11 that really have none. Its competing phases and elements may have used any of our builds. Put on one zero, their energies agreed within 0.13 meV per atom in nine of ten, but about one magnetic run in fifty ended in another state."}, "notes": ["The moments are spins alone, and a site's is that within a sphere whose radius is about 0.4 of its atom's shortest bond.", "A label such as Br2 counts that element's sites, in the structure's order.", "The values with spin–orbit coupling rest on a further run, with no atom moved and the spins started along c. All the others leave it out.", "In our tests on five chlorides and bromides, the gap in r²SCAN with a U was up to 1.5 eV too narrow."], "caution": "Some of these results are doubtful; see the notes after them.", "structure": {"cell": {"a": 6.737, "b": 11.036, "c": 6.703, "beta": 109.05}, "sites": [["Tl", "2a", 0, 0, 0], ["Mn", "2d", 0, 0.5, 0.5], ["Br", "4i", 0.2365, 0, 0.7511], ["Br", "8j", 0.2122, 0.3373, 0.7251]], "relaxed_in": "r²SCAN+U+rVV10 (U = 1.7 eV on Mn)", "starting_structure": "a calculated one from the Alexandria database"}, "values": {"magnetic_order": "antiferromagnetic", "kind_of_order_is_decided_in_this_method": true, "net_moment_μB_per_formula_unit": 0.0, "site_moments_μB": {"Mn": [4.0, -4.0], "Br2": [0.09, -0.09]}, "with_spin_orbit": {"sizes_of_spin_moments_μB": {"Mn": 4.0}}, "without_it_on_the_same_k_points": {"sizes_of_spin_moments_μB": {"Mn": 3.99}}, "list_of_orders": [{"order": "the ground state's order (spins opposed in half of the Mn–Mn pairs at 6.48 Å and all at 6.71 Å)", "energy_meV_per_magnetic_atom": -26}, {"order": "spins opposed in none of the Mn–Mn pairs at 6.48 Å and all at 6.71 Å", "energy_meV_per_magnetic_atom": -12.3}, {"order": "spins opposed in half of the Mn–Mn pairs at 6.48 Å and none at 6.71 Å", "energy_meV_per_magnetic_atom": -11.5}, {"order": "spins opposed in all of the Mn–Mn pairs at 6.48 Å and all at 6.71 Å", "energy_meV_per_magnetic_atom": -8.9}, {"order": "parallel spins", "energy_meV_per_magnetic_atom": 0}]}, "ground_state": {"method": "r²SCAN+U+rVV10", "program": "dft", "energy_above_hull_meV_per_atom": 101}, "notes_on_the_results": {"notes": ["By their coarse meshes of k-points, the list's energies can be several meV off.", "Spins are opposed in half of the Mn–Mn pairs at 6.46 Å and in all at 6.70 Å. The spins form alternating (1 1 −1) layers, 4.9 Å apart. With its spins parallel, the net moment is 4.00 μB per formula unit, which counts the spin outside the spheres too.", "This is the lowest state found from ten collinear starts. The list's distances and energies, per Mn, are from rougher runs with fewer k-points, on the structure relaxed from parallel spins. With the two compared states relaxed and with the full k-points, this state lies 27 meV per Mn below parallel spins. The list leaves out further states, from +4.0 up.", "The electrons with a U may settle in several states, and this is the lowest that a search found in this cell."]}}